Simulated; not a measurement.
{"material": "amorphous B₀.₉Al₀.₁O₁.₅ on monolayer MoS₂", "family": "amorphous insulators on monolayer channels", "design": {"channel": "MoS2", "host": "B", "guest": "Al", "share": 0.1, "nitrogen": 0}, "what": "one periodic stack of amorphous B₀.₉Al₀.₁O₁.₅ and monolayer MoS₂, with two interfaces", "formula": "Al6Mo12B52H8O91S24", "method": "A stack is periodic, with one perfect trigonal prismatic sheet of 12 formula units between the two faces of a film of the insulator. The film was melted and quenched alone by the learned potential PET-MAD, with every mass set to 25 u, and four hydrogens on each face, which extra anions balance (two H₂O in an oxide). Restraints kept it within 21 Å, the anions apart, and each hydrogen on an anion near its face. That potential, with D3's dispersion, laid the sheet on the film and set the stack's height. Then r²SCAN+rVV10 relaxed its atoms for up to about eight steps at Γ, and r²SCAN at one other k-point lined up the sheet and the film's middle by the potentials at their atoms. The insulator's edges are medians over 6 cells of the glass alone, which PET-MAD quenched and r²SCAN relaxed. They are from PBE0 with 1/ε∞ of exact exchange, in one snapshot of PET-MAD's zero-point and 300 K vibrations. The sheet is cut from the 2H crystal, as r²SCAN+rVV10 relaxes that. Its edges are the free sheet's in HSE06, each moved as spin–orbit coupling moves r²SCAN's. The code is our DFT code, but for the crystal, the spin–orbit shifts and the glass's ε∞, which are VASP's.", "check_against_measurements": {"summary": "This method failed its check, against 20 barriers for holes by photoemission on MoS₂ and WS₂ of one or more layers. A change of insulator was 1.31 eV off (root mean square), where 0.5 was allowed and predicting no change gives 1.28. The values were 1.0 eV off, and the worst, one each of TiO₂ and ZnO, 2.5 eV. Three changes of channel on silica were 0.95 eV off, against 0.57. Six conduction edges by internal photoemission were from 0.4 eV too low to 1.4 eV too high. These figures are from before hydrogen was tethered to the anions in the melt. The channel's gap, which the barrier for electrons subtracts, is unchecked, as are the density, the permittivity and the bonds.", "properties": {}}, "caveats": ["The barriers rest on the dipoles of the film's faces, which the potential and the assumed amount of hydrogen set, and the standard errors leave that out. The potential feels no long-range field, and nothing keeps a film unpolarised. So a stack's barriers are for the film's middle, between faces whose own can differ by 2 eV. An insulator that is grown on a sheet may meet it quite differently, and its screening of the sheet's gap isn't included.", "A stack has a gap if r²SCAN gives it over 0.3 eV at its one k-point. The others are averaged in, and the mean is unsound if they are the majority.", "By our own rule, a cell is partly crystallised if its cations' strongest Bragg peak is over half a perfect crystal's. Glassy ones have 0.15 to 0.4 of it, and some lie between.", "The hybrid's gaps of these glasses can miss those of real films by about 2 eV either way. Silica's is 9.9 eV against a measured 8.9 (Afanas'ev and Stesmans, 2000).", "The quick quench leaves defects in some films, such as molecules of water, or silicon with under four anions."], "this_stack": {"electron_barrier_ev": 3.613, "hole_barrier_ev": 4.331, "r2scan_gap_at_one_k_point_ev": 2.13}, "mean_of_all_stacks": {"electron_barrier_ev": 3.479, "hole_barrier_ev": 4.465, "percent_with_a_gap": 100.0}, "partly_crystallised": false, "strongest_bragg_peak_of_the_cations": 0.159, "closest_pair_across_without_hydrogen": {"atoms": "S–B", "angstrom": 2.94}, "hydrogens_on_no_anion": 0, "oxygens_with_two_or_more_hydrogens": 0, "quench_ps": 14.1, "structure_from_learned_potential": {"lattice_angstrom": [[11.0, 0.0, 0.0], [-5.5, 9.526, 0.0], [0.0, 0.0, 27.453]], "sites_fractional": [["Mo", 0.1757, 0.673, 0.0532], ["S", 0.8405, 0.3381, 0.9973], ["S", 0.8413, 0.3394, 0.11], ["Mo", 0.3424, 0.0061, 0.0533], ["S", 0.0081, 0.6735, 0.9968], ["S", 0.0088, 0.6732, 0.1094], ["Mo", 0.1758, 0.1731, 0.0534], ["S", 0.8407, 0.8388, 0.9969], ["S", 0.8422, 0.8401, 0.1102], ["Mo", 0.3426, 0.5061, 0.0542], ["S", 0.0084, 0.1725, 0.9966], ["S", 0.0077, 0.1736, 0.1093], ["Mo", 0.5082, 0.8391, 0.0538], ["S", 0.1774, 0.5061, 0.9971], ["S", 0.1742, 0.5062, 0.1101], ["Mo", 0.5082, 0.3394, 0.0539], ["S", 0.1759, 0.0066, 0.9966], ["S", 0.176, 0.0057, 0.1097], ["Mo", 0.6746, 0.6724, 0.0539], ["S", 0.3428, 0.3406, 0.9974], ["S", 0.3418, 0.3392, 0.1107], ["Mo", 0.8406, 0.0058, 0.0533], ["S", 0.5085, 0.6724, 0.9974], ["S", 0.5089, 0.6734, 0.1107], ["Mo", 0.6736, 0.1718, 0.0536], ["S", 0.3429, 0.8397, 0.9968], ["S", 0.3413, 0.8394, 0.1102], ["Mo", 0.8409, 0.506, 0.0535], ["S", 0.5083, 0.1734, 0.9969], ["S", 0.508, 0.1724, 0.1103], ["Mo", 0.0087, 0.8398, 0.0533], ["S", 0.6739, 0.5062, 0.997], ["S", 0.6753, 0.5064, 0.1104], ["Mo", 0.0084, 0.3396, 0.0531], ["S", 0.6736, 0.0055, 0.9968], ["S", 0.6746, 0.0064, 0.1103], ["O", 0.1606, 0.5364, 0.8416], ["B", 0.4822, 0.2024, 0.5523], ["O", 0.0846, 0.5041, 0.6055], ["O", 0.3531, 0.1812, 0.5379], ["O", 0.5343, 0.7029, 0.5744], ["O", 0.7853, 0.9484, 0.7925], ["B", 0.0962, 0.7891, 0.3727], ["O", 0.2441, 0.6689, 0.5512], ["O", 0.8611, 0.4677, 0.4134], ["O", 0.4773, 0.4618, 0.5768], ["O", 0.5791, 0.4574, 0.8575], ["B", 0.406, 0.8731, 0.6593], ["O", 0.5154, 0.6294, 0.8582], ["O", 0.0183, 0.9408, 0.7454], ["O", 0.9433, 0.3146, 0.4107], ["Al", 0.3797, 0.3309, 0.7571], ["O", 0.8973, 0.3878, 0.6578], ["B", 0.9423, 0.4263, 0.3894], ["O", 0.6406, 0.5918, 0.3112], ["O", 0.6528, 0.9882, 0.2475], ["O", 0.6463, 0.2508, 0.6781], ["B", 0.7807, 0.9112, 0.4622], ["B", 0.8947, 0.5998, 0.4268], ["B", 0.2496, 0.0368, 0.3463], ["O", 0.6289, 0.7851, 0.2818], ["O", 0.1592, 0.7348, 0.3434], ["O", 0.0964, 0.2277, 0.8627], ["O", 0.5251, 0.9478, 0.4887], ["O", 0.8126, 0.7888, 0.614], ["B", 0.3066, 0.6492, 0.4306], ["B", 0.4339, 0.2322, 0.4344], ["O", 0.302, 0.5136, 0.5925], ["B", 0.0296, 0.417, 0.6442], ["O", 0.4206, 0.7958, 0.2636], ["O", 0.9809, 0.7141, 0.4003], ["B", 0.1245, 0.6043, 0.3278], ["O", 0.2962, 0.7407, 0.7925], ["B", 0.7801, 0.2698, 0.6684], ["O", 0.185, 0.7419, 0.8822], ["O", 0.5857, 0.3218, 0.5712], ["B", 0.0965, 0.2558, 0.4881], ["O", 0.3912, 0.3134, 0.2553], ["O", 0.211, 0.6144, 0.4674], ["O", 0.2384, 0.5151, 0.7638], ["B", 0.9818, 0.1922, 0.3125], ["B", 0.7631, 0.0303, 0.8222], ["O", 0.5991, 0.9442, 0.5719], ["O", 0.4875, 0.997, 0.6839], ["B", 0.0031, 0.2235, 0.8286], ["B", 0.2369, 0.6017, 0.7986], ["B", 0.8803, 0.4366, 0.8957], ["B", 0.5563, 0.0501, 0.8193], ["O", 0.529, 0.4631, 0.7351], ["O", 0.0619, 0.7786, 0.219], ["O", 0.8436, 0.6766, 0.2609], ["O", 0.0984, 0.2375, 0.4385], ["O", 0.1235, 0.1301, 0.2027], ["B", 0.1333, 0.2742, 0.6853], ["O", 0.2823, 0.5458, 0.3981], ["B", 0.2114, 0.5615, 0.5829], ["B", 0.529, 0.8175, 0.5934], ["B", 0.3159, 0.6559, 0.2615], ["O", 0.0165, 0.4823, 0.347], ["B", 0.9369, 0.663, 0.2305], ["O", 0.0123, 0.5104, 0.9061], ["O", 0.6229, 0.9874, 0.836], ["O", 0.2663, 0.8224, 0.6566], ["B", 0.619, 0.5966, 0.8634], ["B", 0.1173, 0.906, 0.7621], ["O", 0.1993, 0.5915, 0.2904], ["O", 0.7278, 0.5619, 0.5789], ["O", 0.6578, 0.6347, 0.6763], ["B", 0.6077, 0.0348, 0.5349], ["B", 0.3194, 0.2567, 0.5054], ["B", 0.2354, 0.2834, 0.8523], ["O", 0.8634, 0.1526, 0.8416], ["O", 0.8433, 0.6169, 0.47], ["O", 0.7488, 0.1286, 0.6707], ["O", 0.0825, 0.228, 0.2738], ["O", 0.8259, 0.8784, 0.6899], ["O", 0.2072, 0.1133, 0.3212], ["O", 0.3231, 0.5662, 0.2286], ["B", 0.5837, 0.6761, 0.3145], ["O", 0.2324, 0.8288, 0.4969], ["O", 0.7306, 0.6747, 0.7599], ["O", 0.204, 0.8932, 0.7291], ["O", 0.6419, 0.452, 0.2466], ["B", 0.3646, 0.5377, 0.3614], ["O", 0.7406, 0.1473, 0.5244], ["B", 0.539, 0.8721, 0.4507], ["B", 0.1282, 0.6038, 0.8761], ["O", 0.7552, 0.3748, 0.8849], ["B", 0.4545, 0.1302, 0.7912], ["O", 0.7517, 0.7, 0.876], ["B", 0.4804, 0.2141, 0.3491], ["O", 0.4062, 0.1036, 0.4475], ["O", 0.2847, 0.3522, 0.8073], ["O", 0.2043, 0.2673, 0.5158], ["B", 0.1869, 0.8709, 0.6791], ["B", 0.7947, 0.7041, 0.5749], ["O", 0.9114, 0.5376, 0.212], ["Al", 0.2501, 0.8404, 0.8284], ["O", 0.1033, 0.3735, 0.6714], ["B", 0.1855, 0.3718, 0.7715], ["O", 0.15, 0.9283, 0.3732], ["O", 0.0955, 0.893, 0.6538], ["O", 0.0387, 0.2176, 0.3564], ["O", 0.3209, 0.2691, 0.8834], ["B", 0.8438, 0.7355, 0.485], ["O", 0.4203, 0.7819, 0.4265], ["O", 0.5933, 0.1615, 0.7876], ["Al", 0.2643, 0.279, 0.3], ["O", 0.497, 0.2903, 0.3905], ["O", 0.4954, 0.084, 0.5441], ["O", 0.0829, 0.1489, 0.6647], ["O", 0.4111, 0.0123, 0.827], ["B", 0.7584, 0.7604, 0.6597], ["O", 0.1245, 0.8813, 0.8092], ["B", 0.5965, 0.4519, 0.5763], ["B", 0.4396, 0.5627, 0.5818], ["O", 0.3886, 0.0722, 0.3479], ["B", 0.0271, 0.2591, 0.4025], ["B", 0.6148, 0.1107, 0.6786], ["O", 0.6629, 0.8871, 0.437], ["O", 0.2226, 0.3093, 0.7269], ["B", 0.5214, 0.3453, 0.2699], ["O", 0.8914, 0.0761, 0.2217], ["O", 0.3785, 0.1776, 0.7723], ["Al", 0.0147, 0.9772, 0.6791], ["B", 0.7105, 0.5751, 0.2723], ["B", 0.0323, 0.1447, 0.2309], ["Al", 0.3818, 0.9875, 0.4921], ["O", 0.0431, 0.2846, 0.7844], ["B", 0.7933, 0.0617, 0.2563], ["O", 0.4606, 0.7996, 0.6368], ["Al", 0.8298, 0.854, 0.7558], ["B", 0.2259, 0.705, 0.5055], ["O", 0.9862, 0.2572, 0.5112], ["O", 0.3194, 0.417, 0.3381], ["B", 0.6385, 0.5896, 0.7254], ["O", 0.4861, 0.658, 0.3484], ["O", 0.8247, 0.8177, 0.4523], ["O", 0.5515, 0.2855, 0.3083], ["O", 0.8507, 0.02, 0.493], ["O", 0.3962, 0.3108, 0.4637], ["B", 0.8547, 0.1415, 0.5094], ["O", 0.8435, 0.1255, 0.301], ["B", 0.563, 0.8552, 0.2653], ["O", 0.854, 0.7713, 0.533], ["H", 0.8171, 0.464, 0.2195], ["H", 0.0728, 0.8638, 0.2327], ["H", 0.4023, 0.6084, 0.2069], ["H", 0.2226, 0.1861, 0.2112], ["H", 0.8211, 0.6715, 0.8771], ["H", 0.5497, 0.7286, 0.8604], ["H", 0.4205, 0.3329, 0.8755], ["H", 0.6498, 0.4307, 0.8656]]}, "structure_after_r2scan": {"lattice_angstrom": [[11.0, 0.0, 0.0], [-5.5, 9.526, 0.0], [0.0, 0.0, 27.453]], "sites_fractional": [["Mo", 0.1342, 0.7034, 0.0503], ["S", 0.7988, 0.3681, 0.9942], ["S", 0.8004, 0.3697, 0.1071], ["Mo", 0.3004, 0.0365, 0.0502], ["S", 0.9673, 0.7031, 0.9931], ["S", 0.9672, 0.7039, 0.1069], ["Mo", 0.1335, 0.2031, 0.0498], ["S", 0.8006, 0.8698, 0.9927], ["S", 0.801, 0.8704, 0.1067], ["Mo", 0.3009, 0.5367, 0.0508], ["S", 0.9671, 0.2037, 0.9927], ["S", 0.9659, 0.2026, 0.1062], ["Mo", 0.4673, 0.8702, 0.0504], ["S", 0.1358, 0.5369, 0.9939], ["S", 0.1334, 0.5364, 0.1075], ["Mo", 0.4673, 0.3698, 0.0502], ["S", 0.1343, 0.0368, 0.9929], ["S", 0.1333, 0.0363, 0.1067], ["Mo", 0.6345, 0.7033, 0.0498], ["S", 0.3007, 0.3713, 0.9936], ["S", 0.3005, 0.369, 0.107], ["Mo", 0.8001, 0.0364, 0.0496], ["S", 0.4668, 0.7031, 0.9935], ["S", 0.4687, 0.7038, 0.1071], ["Mo", 0.6331, 0.2022, 0.0507], ["S", 0.3011, 0.8704, 0.9935], ["S", 0.3004, 0.87, 0.1073], ["Mo", 0.8004, 0.5367, 0.0502], ["S", 0.4679, 0.2028, 0.9937], ["S", 0.4667, 0.2031, 0.1074], ["Mo", 0.9674, 0.8701, 0.0498], ["S", 0.6337, 0.5359, 0.993], ["S", 0.634, 0.5369, 0.107], ["Mo", 0.9674, 0.37, 0.0501], ["S", 0.6328, 0.0363, 0.9931], ["S", 0.6345, 0.0361, 0.1073], ["O", 0.1349, 0.5009, 0.8519], ["B", 0.501, 0.202, 0.5505], ["O", 0.1006, 0.4754, 0.6196], ["O", 0.3681, 0.1762, 0.5411], ["O", 0.5417, 0.6935, 0.5666], ["O", 0.7921, 0.9124, 0.798], ["B", 0.1308, 0.7978, 0.3685], ["O", 0.1992, 0.6303, 0.5559], ["O", 0.9121, 0.5181, 0.4144], ["O", 0.4869, 0.4548, 0.5665], ["O", 0.5645, 0.4341, 0.8319], ["B", 0.4134, 0.8786, 0.6449], ["O", 0.5132, 0.6146, 0.8302], ["O", 0.025, 0.9093, 0.7497], ["O", 0.9789, 0.35, 0.4178], ["Al", 0.4204, 0.3327, 0.7786], ["O", 0.95, 0.3275, 0.6793], ["B", 0.9768, 0.4552, 0.3922], ["O", 0.6462, 0.5957, 0.3019], ["O", 0.6523, 0.0098, 0.2568], ["O", 0.6964, 0.2471, 0.679], ["B", 0.8007, 0.9223, 0.4596], ["B", 0.9634, 0.6487, 0.4339], ["B", 0.2234, 0.0287, 0.3317], ["O", 0.6387, 0.7985, 0.2793], ["O", 0.1991, 0.7359, 0.3475], ["O", 0.1056, 0.1851, 0.879], ["O", 0.5629, 0.9852, 0.4758], ["O", 0.8071, 0.7863, 0.6157], ["B", 0.3337, 0.6519, 0.433], ["B", 0.4226, 0.2197, 0.4344], ["O", 0.3097, 0.5029, 0.5845], ["B", 0.0814, 0.392, 0.6585], ["O", 0.427, 0.8055, 0.2654], ["O", 0.074, 0.7646, 0.4141], ["B", 0.1523, 0.6067, 0.3282], ["O", 0.2918, 0.7006, 0.8035], ["B", 0.8166, 0.2356, 0.671], ["O", 0.1721, 0.7164, 0.8888], ["O", 0.6078, 0.3257, 0.5658], ["B", 0.1173, 0.264, 0.4915], ["O", 0.3818, 0.3274, 0.2493], ["O", 0.2545, 0.609, 0.4746], ["O", 0.2306, 0.4704, 0.7792], ["B", 0.9861, 0.215, 0.3183], ["B", 0.77, 0.9852, 0.8317], ["O", 0.6135, 0.9311, 0.5556], ["O", 0.4952, 0.0177, 0.6582], ["B", 0.0101, 0.1736, 0.844], ["B", 0.2242, 0.5605, 0.8108], ["B", 0.8373, 0.4141, 0.8886], ["B", 0.5638, 0.0049, 0.8258], ["O", 0.5257, 0.4405, 0.7329], ["O", 0.0816, 0.7214, 0.2307], ["O", 0.8499, 0.6516, 0.2557], ["O", 0.1262, 0.2593, 0.4418], ["O", 0.1189, 0.2128, 0.1968], ["B", 0.178, 0.2633, 0.7004], ["O", 0.3076, 0.5511, 0.3994], ["B", 0.2064, 0.5374, 0.5864], ["B", 0.5396, 0.813, 0.5816], ["B", 0.3307, 0.6644, 0.2598], ["O", 0.0363, 0.4886, 0.3464], ["B", 0.9443, 0.619, 0.2343], ["O", 0.9631, 0.4998, 0.9026], ["O", 0.6279, 0.9413, 0.8441], ["O", 0.2753, 0.8147, 0.6547], ["B", 0.6068, 0.5749, 0.8432], ["B", 0.1333, 0.8859, 0.7647], ["O", 0.2195, 0.587, 0.2903], ["O", 0.7368, 0.5683, 0.5752], ["O", 0.6592, 0.6215, 0.6769], ["B", 0.6289, 0.0455, 0.5285], ["B", 0.3313, 0.2508, 0.5097], ["B", 0.245, 0.2485, 0.868], ["O", 0.8698, 0.0971, 0.8564], ["O", 0.9036, 0.6619, 0.4757], ["O", 0.7516, 0.0946, 0.6545], ["O", 0.0813, 0.2629, 0.2779], ["O", 0.8346, 0.8606, 0.6948], ["O", 0.1894, 0.1176, 0.3111], ["O", 0.3416, 0.5852, 0.2237], ["B", 0.5953, 0.6835, 0.3091], ["O", 0.273, 0.8232, 0.5046], ["O", 0.7353, 0.6439, 0.76], ["O", 0.2215, 0.8819, 0.7298], ["O", 0.6338, 0.4383, 0.242], ["B", 0.3841, 0.5424, 0.3606], ["O", 0.7629, 0.162, 0.5263], ["B", 0.5566, 0.8756, 0.449], ["B", 0.1, 0.5786, 0.8811], ["O", 0.7154, 0.346, 0.8735], ["B", 0.476, 0.1034, 0.8011], ["O", 0.7247, 0.6625, 0.8689], ["B", 0.4558, 0.2085, 0.3468], ["O", 0.3792, 0.0848, 0.4456], ["O", 0.2927, 0.3237, 0.825], ["O", 0.2133, 0.2552, 0.5203], ["B", 0.1975, 0.8605, 0.6797], ["B", 0.7926, 0.7101, 0.5744], ["O", 0.9091, 0.488, 0.2186], ["Al", 0.2559, 0.8128, 0.8365], ["O", 0.1865, 0.3798, 0.6795], ["B", 0.1923, 0.3295, 0.7875], ["O", 0.1182, 0.8962, 0.343], ["O", 0.0996, 0.8781, 0.6567], ["O", 0.046, 0.2303, 0.3618], ["O", 0.3348, 0.2356, 0.8984], ["B", 0.8772, 0.7667, 0.4871], ["O", 0.4326, 0.7906, 0.4264], ["O", 0.606, 0.114, 0.793], ["Al", 0.2604, 0.2911, 0.2963], ["O", 0.484, 0.2778, 0.3903], ["O", 0.5154, 0.0852, 0.5399], ["O", 0.1029, 0.1375, 0.6794], ["O", 0.4241, 0.9789, 0.8356], ["B", 0.7604, 0.7494, 0.6621], ["O", 0.1446, 0.8639, 0.8116], ["B", 0.6102, 0.4528, 0.5696], ["B", 0.4459, 0.5536, 0.5734], ["O", 0.3597, 0.0675, 0.3437], ["B", 0.0512, 0.282, 0.4075], ["B", 0.6331, 0.1082, 0.6628], ["O", 0.6631, 0.849, 0.4448], ["O", 0.2448, 0.278, 0.7455], ["B", 0.5063, 0.3458, 0.2652], ["O", 0.8862, 0.1258, 0.2251], ["O", 0.4143, 0.1716, 0.7885], ["Al", 0.0241, 0.9621, 0.6857], ["B", 0.7117, 0.5639, 0.2655], ["B", 0.0283, 0.2015, 0.2313], ["Al", 0.3992, 0.985, 0.4879], ["O", 0.0496, 0.2329, 0.7996], ["B", 0.7929, 0.0919, 0.2632], ["O", 0.4637, 0.8018, 0.6223], ["Al", 0.8381, 0.823, 0.7595], ["B", 0.244, 0.6905, 0.5115], ["O", 0.0081, 0.2676, 0.5146], ["O", 0.334, 0.4197, 0.3383], ["B", 0.6384, 0.5655, 0.7248], ["O", 0.5027, 0.6629, 0.3457], ["O", 0.8751, 0.8541, 0.4524], ["O", 0.5228, 0.2842, 0.3062], ["O", 0.8635, 0.0545, 0.4766], ["O", 0.4063, 0.3056, 0.4674], ["B", 0.8746, 0.1614, 0.5062], ["O", 0.8463, 0.1443, 0.3091], ["B", 0.5695, 0.8702, 0.2679], ["O", 0.8469, 0.7878, 0.5336], ["H", 0.8088, 0.4259, 0.2202], ["H", 0.0966, 0.8092, 0.2435], ["H", 0.4159, 0.6362, 0.2005], ["H", 0.2191, 0.2669, 0.2037], ["H", 0.7867, 0.6291, 0.8785], ["H", 0.5442, 0.7127, 0.8351], ["H", 0.4309, 0.2922, 0.8879], ["H", 0.6304, 0.401, 0.8439]]}, "definitions": "The barrier for holes is the channel's valence edge less the insulator's, and that for electrons is the insulator's conduction edge less the channel's. By our own rule, the glass's valence edge passes over one filled level for every 20 anions, which in oxides usually puts it 0.2 to 0.7 eV under the highest, and with nitrogen can put it further. Its conduction edge passes over up to as many empty levels that are spread over fewer than ten atoms.", "run_times": ["r²SCAN and HSE06 on the channel in our DFT code, 2 runs (3 to 12 atoms): 8 to 30 s each on 16 vCPUs (AMD EPYC, Intel Xeon).", "melt, quench and vibrations of the glass with PET-MAD, 6 runs (130 atoms): 1,109 to 1,446 s each on 4 vCPUs (Intel Xeon).", "r²SCAN relaxation of the glass in our DFT code, 6 runs (130 atoms): 233 to 2,054 s each on 16 vCPUs (AMD EPYC, Intel Xeon).", "levels of the glass in our DFT code, once with HSE06 and twice with dielectric-dependent PBE0, 6 runs (130 atoms): 219 to 491 s each on 16 vCPUs (AMD EPYC, Intel Xeon).", "melt and quench of the film with PET-MAD, 16 runs (157 atoms): 1,131 to 3,409 s each on 4 vCPUs (AMD EPYC, Intel Xeon).", "relaxation of the sheet on the film with PET-MAD and D3, 16 runs (193 atoms): 556 to 1,298 s each on 4 vCPUs (AMD EPYC).", "r²SCAN+rVV10 relaxation of the stack in our DFT code, 16 runs (193 atoms): 62 to 158 s each on 16 vCPUs (AMD EPYC, Intel Xeon)."]}